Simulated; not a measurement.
{"formula": "Ba2GeSb2", "space_group": "P2_1/c", "property": "refractive index and optical absorption", "method": {"name": "r²SCAN+rVV10 by independent particles, moved to HSE06's gap, without excitons, local fields, phonons or spin–orbit coupling", "program": "dft", "known_error": "In our tests on 54 crystals with direct gaps over 1.2 eV, it missed the refractive index measured below the gap by 3% on average, while Abbe numbers were about a quarter too high, and absorption near the edge was often only half the measured."}, "notes": ["If p, d or f levels of Sb form a band edge, spin–orbit coupling mixes them, which can brighten a weak or forbidden transition, though not one that parity forbids, and can shrink the spread between polarisations."], "caution": "The crystal's structure or ground state is in some doubt; see the notes after the results.", "structure": {"cell": {"a": 9.227, "b": 10.134, "c": 8.077, "beta": 106.13}, "sites": [["Ba", "4e", 0.007, 0.1407, 0.2497], ["Ba", "4e", 0.4875, 0.1617, 0.1089], ["Ge", "4e", 0.3686, 0.5333, 0.9772], ["Sb", "4e", 0.2394, 0.0992, 0.6745], ["Sb", "4e", 0.2444, 0.6047, 0.6601]], "relaxed_in": "r²SCAN+rVV10", "starting_structure": "a guess, made by putting other elements into another crystal's structure, and relaxing or resizing it with learned potentials"}, "values": {"refractive_index_at_long_wavelengths": 3.47, "electronic_permittivity": 12.1, "refractive_index_at_589_nm": 3.61, "refractive_index_at_589_nm_by_polarisation": {"at 31° from a": 3.66, "at 15° from c": 3.82, "along b": 3.4}, "birefringence_at_long_wavelengths": 0.435, "birefringence_at_589_nm": 0.419, "abbe_number": null, "onset_of_direct_absorption_at_1_per_μm_eV": 1.1, "onset_above_band_gap_eV": 0.41, "onset_of_direct_absorption_at_10_per_μm_eV": 1.5, "direct_absorption_at_589_nm_per_μm": 39, "efficiency_of_an_ideal_solar_cell_0.5_μm_thick_by_direct_absorption_percent": 16.2}, "ground_state": {"method": "r²SCAN+rVV10", "program": "dft", "energy_above_hull_meV_per_atom": 0, "magnetic_order": "none"}, "notes_on_the_results": {"notes": ["Every transition is moved up by 0.24 eV, which makes the least direct gap 0.92 eV, as in HSE06. The band gap in HSE06 is 0.68 eV, and without phonons nothing is absorbed between the two.", "The transition across r²SCAN+rVV10's least direct gap, at Γ, is forbidden or nearly so: its Kane energy 2|p|²/m is under 0.01 eV. The first transition at that point whose mean Kane energy is 1 eV or more lies 0.88 eV higher.", "Some polarisation reaches 1 per μm at 1.08 eV, and at 1.36 eV all of them do, a spread of 0.28 eV. The first polarisation lies nearly perpendicular to the bc plane and the last at 10° from c, 83° apart.", "Up to 8 eV, the mean ε₂, smoothed by 0.1 eV, has peaks of 13 at 2.0 eV and 11 at 3.5 eV.", "Light of 589 nm lies above the direct gap, so the index there is the real part of a complex one, which we haven't tested and which can change fast with the wavelength. The mean index doesn't rise from 656 nm to 486, where it is 4.08 and 3.39, so it has no Abbe number.", "Sunlight (AM1.5G) offers 61.0 mA/cm² above the band gap of 0.68 eV, of which a film 500 nm thick on a mirror, with no reflection at its front, absorbs 44.0 by direct transitions. With only the radiative loss of a perfect absorber with that gap, a film's efficiency would be 16.2%.", "The onsets share the error of HSE06's gap. In our tests on 27 semiconductors to which it gave under 1 eV, HSE06 missed the measured gap by 0.2 eV on average.", "The remaining notes are on the crystal's structure and ground state.", "In r²SCAN+rVV10, a gap as narrow as this crystal's is often half the real one, or less."]}, "run_times": {"this_property": ["HSE06 single point with band energies (20 atoms, 20 k-points, bands at 5 k-points): 32 s on 32 vCPUs (AMD EPYC).", "r²SCAN+rVV10 single point with independent-particle optics (20 atoms, 48 k-points, 24-point k-mesh for the optics, 291 bands, k·p interpolation between the k-points): 75 s on 16 vCPUs (AMD EPYC).", "r²SCAN+rVV10 single point with independent-particle optics (20 atoms, 48 k-points, 1 k-point for the optics, 74 empty bands): 47 s on 16 vCPUs (AMD EPYC).", "Together these used 50 vCPU-minutes."]}}